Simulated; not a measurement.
{"formula": "Eu2Mo2O7", "space_group": "R-3m", "property": "magnetic moments under pressure", "method": {"name": "r²SCAN+U (U = 2.7 eV on Mo), from cells of slightly less and more volume with the shape and atoms relaxed, at 0 K", "program": "dft", "known_error": "In our tests of r²SCAN on three strongly magnetic metals, the net moment's fall with pressure was within 12% of the measured one in two of them, but three times too small in YFe₂, and in 29 crystals whose d ln m/d ln V was 1 or more, another meta-GGA found no magnetic order in half, and typically differed by a factor of two in the rest."}, "notes": ["The remaining notes are on the crystal's structure and ground state.", "r²SCAN can make the volume of a compound of divalent Eu 5% too small. It also binds trivalent Eu too weakly, by about 0.6 eV for each Eu atom beyond its usual error, in our test against measurement.", "r²SCAN+U can choose the wrong magnetic order, or give one to a crystal that really has none.", "With a U, an order of the d orbitals can distort a crystal far more than it really does."], "caution": "The crystal's structure or ground state is in some doubt; see the notes after the results.", "values": {"log_moment_slope_with_log_volume": 0.09, "hydrostatic_bulk_modulus_GPa": 181}, "structure": {"cell": {"a": 7.323, "c": 18.345}, "sites": [["Eu", "3a", 0, 0, 0], ["Eu", "9d", 0.5, 0, 0.5], ["Mo", "3b", 0, 0, 0.5], ["Mo", "9e", 0.5, 0, 0], ["O", "6c", 0, 0, 0.1237], ["O", "18h", 0.1338, 0.8662, 0.4442], ["O", "18h", 0.1353, 0.8647, 0.6962]], "relaxed_in": "r²SCAN+U (U = 2.7 eV on Mo)", "starting_structure": "a calculated one from the Materials Project"}, "ground_state": {"method": "r²SCAN+U", "program": "dft", "energy_above_hull_meV_per_atom": 0, "magnetic_order": "ferromagnetic"}, "notes_on_the_results": {"notes": ["With 2% less and more volume (steps of 0.02 in ln V), and the shape and atoms relaxed, in the same magnetic order, the pressure changes by +3.77 and −3.45 GPa, which is a bulk modulus of 181 GPa. Each 1% of volume changes a by 0.35% and c by 0.31%.", "The integral of the spin density's size, which is 1.50 μB per atom, changes by −0.16% when squeezed and by +0.18% when stretched, so d ln m/d ln V is 0.09. The net moment doesn't change.", "The remaining notes are on the crystal's structure and ground state.", "The crystal's relaxation began in space group Fd-3m with 22 atoms in the primitive cell, and didn't keep that symmetry.", "One compound that might be among its lowest competing phases, Eu₄Mo₄O₁₁ (from the Materials Project, space group Pbam, with 76 atoms in its primitive cell), went uncalculated, so the energy above the hull may be too low.", "Its Eu has a moment of about 6 μB, which marks it as trivalent, or nearly so. The real trivalent ion has no moment in its ground state, since its orbital moment, which is left out here, cancels its spin. r²SCAN+U also puts its one empty majority-spin 4f level at or just above the Fermi level, which closes any real gap or makes it far too narrow.", "The Mo ions lie on a symmetry axis and, by a rough count from the net moment, may have their d level partly filled. Uniform strains that split it led to no clearly lower state, but no run started from a Jahn–Teller distortion that alternates from ion to ion. So r²SCAN+U could have missed a gap that needs such a distortion, or an order of the orbitals or charges.", "The ground state's Fermi level lies about 0.1 eV below a gap of about 0.6 eV, with 3 holes between them for every 22 atoms. r²SCAN puts europium's filled 4f states too high, which often closes a gap, and then makes its magnetic order unreliable. In that functional the crystal's electrons nearly fill whole bands, so the real one may well be a semiconductor."]}, "run_times": {"this_property": ["r²SCAN+U relaxation in a fixed cell, 5 runs (22 atoms, 7×7×7 k-mesh, spin-polarised): from 31 s (1 step) to 94 s (5 steps) on 16 vCPUs (AMD EPYC), summing to 4.5 min."]}}